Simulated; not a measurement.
{"formula": "IrCu8", "space_group": "I4/mmm", "property": "optical response and colour of a metal", "method": {"name": "r²SCAN", "program": "dft", "known_error": "In our tests on 21 metals, its reflectance near 633 nm missed the measured one by 4 percentage points in the median, but by 19 to 28 in copper, TiN and AuAl₂, and in an earlier test by 38 in VN."}, "notes": ["The spectrum is that of independent particles, without local fields or spin–orbit coupling. The free electrons' damping isn't calculated, but taken as 0.1 eV. The transitions between bands are smeared by 0.1 eV, and their lifetimes, which would smooth peaks and dips, are left out.", "A reflectance is a flat surface's at normal incidence, and the colour is that of its mirror reflection in daylight. They and ε are means over polarisations. The film is free-standing and has that mean ε, and the sunlight is AM1.5G. The sphere is far smaller than the wavelength, and a value for a range is a mean over photon energy.", "r²SCAN puts the filled d bands of Cu too high, so any transitions from them begin too low, in a true metal by some tenths of an eV.", "The lowest plasmon is taken as the first energy at which ε₁ rises through zero with an ε₂ under 2, or under 5 if that zero is sharp."], "values": {"unscreened_plasma_energy_of_free_electrons_eV": 5.58, "least_unscreened_plasma_energy_over_polarisations_eV": 5.36, "polarisation_of_plasmon_and_onset": "none, as they are those of the mean ε", "lowest_plasmon_eV": null, "interband_onset_eV": null, "reflectance_percent": {"450 nm": 59, "550 nm": 63, "633 nm": 66, "650 nm": 66}, "permittivity_at_633_nm": {"ε1": -11, "ε2": 20}, "interband_ε2": {"0.5 eV": 41, "0.75 eV": 41, "1 eV": 43, "1.25 eV": 36, "1.5 eV": 33, "2 eV": 19, "3 eV": 10, "5 eV": 5.4}, "plasmonic_quality_−ε1/ε2_at_633_nm": 0.53, "colour_CIELAB": {"L*": 84, "a*": 0, "b*": 4, "C*": 4}, "sunlight_absorbed_by_an_opaque_piece_percent": 33, "daylight_through_a_10_nm_film_percent": 23, "width_of_hyperbolic_range_eV": 0.0, "absorption_of_a_small_sphere_in_water_um2_per_um3": {"400 to 700 nm": 18, "700 to 1350 nm": 3.9}, "mean_interband_ε2_from_800_to_2500_nm": 39}, "structure": {"cell": {"a": 7.621, "c": 3.664}, "sites": [["Ir", "2a", 0, 0, 0], ["Cu", "8h", 0.3308, 0.3308, 0], ["Cu", "8i", 0.3364, 0, 0]], "relaxed_in": "r²SCAN", "starting_structure": "a calculated one from the Alexandria database"}, "ground_state": {"method": "r²SCAN", "program": "dft", "energy_above_hull_meV_per_atom": 43, "magnetic_order": "none"}, "notes_on_the_results": {"notes": ["The free electrons' plasma energy is 5.58 eV (5.7 across c and 5.4 along c). The mean ε₁ first rises through zero at 4.88 eV, but with an ε₂ of 5.0 that is too damped to count as a plasmon. The mean ε has no plasmon up to 22 eV.", "Up to 8 eV, the mean ε₂ of the transitions between bands has a local peak of 7.4 at 5.4 eV. It is already over 1 at 0.3 eV, the lowest energy that is looked at, so no onset is given.", "Between 0.5 and 5 eV, a small sphere of it in water absorbs with its most prominent peak at 4.64 eV, where its cross-section for each volume is 78 μm² per μm³ and ε is −1.1 + 5.2i. The sphere's plasmon needs ε₁ near −3.5 and a small ε₂.", "From 5.31 eV to 5.49 eV, ε₁ is negative for one polarisation and positive for another. But to count as hyperbolic it has to be larger in size than ε₂ in both, and no such range is 0.05 eV wide. Within that stretch it comes nearest at 5.42 eV, where ε is −0.85 + 7.4i across c and 0.83 + 7.5i along c."]}, "run_times": {"this_property": ["r²SCAN single point with independent-particle optics (9 atoms, 648 k-points, 126 bands, k·p interpolation between the k-points): 2.4 min on 4 vCPUs (Intel Xeon)."]}}